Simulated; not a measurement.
{"formula": "SrGa2Si2O8", "space_group": "C2/c", "property": "orbital make-up of the electronic states", "method": {"name": "r²SCAN, with Löwdin's projections of the states", "program": "our DFT code", "known_error": "In our tests on 61 crystals, our DFT code and VASP agreed within 0.05 eV on a centre and 1 point on a share nine times in ten, but another choice of orbitals often changes a share by 10 to 60% of itself, and typically moves a centre by 0.1 eV, or by 0.3 for an early metal's d and 0.7 for a metal's p."}, "notes": ["Our DFT code projects the states on free atoms' orbitals, made orthogonal by Löwdin's method, and our own script averages over energy, so counts and shares are approximate.", "A shell's centre is the mean energy of the middle 80% of its filled states, over all its element's atoms, and its marks are the means around their 10% and 90% points. Its count includes its share of the bonds, so a formally empty shell has one too.", "What a shell has below the lowest energy that is counted, as in the 2s bands of N, O and F, is left out, so its count can be short.", "Energies are from the valence-band top, and states are counted down to −12 eV, or −17 for Ga 4s. A shell may have gaps between its marks, so its centre is a mean and needn't be a level. Weight in a distant band can pull a mark far out, and the centre too.", "The shares of the highest filled and the lowest empty state are means over any states that are degenerate with them. Those within 0.3 eV can differ, since a flatter band nearby can outweigh that state.", "The empty d shell of Sr is projected on for the shares, and not for the counts.", "The d shell of Sr is wide enough to take in part of the neighbours' states, so its weight in the filled states can be too high.", "The remaining notes are on the crystal's structure and ground state.", "A real form can lie above another if it is made at high pressure or temperature. DFT can also misrank two forms, as r²SCAN puts rutile above anatase, and hcp Co above bcc.", "The gap in r²SCAN is typically 20 to 30% too narrow, by our tests."], "caution": "Some of these results are doubtful; see the notes after them.", "structure": {"cell": {"a": 13.253, "b": 13.169, "c": 8.504, "beta": 99.93}, "sites": [["Sr", "8f", 0.1842, 0.2463, 0.1993], ["Ga", "8f", 0.0799, 0.3735, 0.5242], ["Ga", "8f", 0.1301, 0.0713, 0.8804], ["Si", "8f", 0.0792, 0.1396, 0.508], ["Si", "8f", 0.1444, 0.4215, 0.9021], ["O", "8f", 0.0439, 0.1339, 0.9973], ["O", "8f", 0.059, 0.3743, 0.9977], ["O", "8f", 0.1076, 0.2503, 0.4405], ["O", "8f", 0.1189, 0.0647, 0.3795], ["O", "8f", 0.1356, 0.4568, 0.392], ["O", "8f", 0.1414, 0.1267, 0.6884], ["O", "8f", 0.1474, 0.3712, 0.729], ["O", "8f", 0.2503, 0.3751, 0.0061]], "relaxed_in": "r²SCAN", "starting_structure": "a measured one from the Crystallography Open Database"}, "values": {"filled_shells": {"Ga 4s": {"electrons_per_atom": 0.5, "centre_eV": -6.1, "lower_mark_eV": -7.4, "upper_mark_eV": -3.4}, "Ga 4p": {"electrons_per_atom": 0.8, "centre_eV": -3.49, "lower_mark_eV": -5.4, "upper_mark_eV": -1.5}, "Si 3p": {"electrons_per_atom": 0.9, "centre_eV": -3.58, "lower_mark_eV": -5.3, "upper_mark_eV": -1.7}, "O 2p": {"electrons_per_atom": 5.1, "centre_eV": -2.15, "lower_mark_eV": -5.3, "upper_mark_eV": -0.4}}, "shares_within_0.3_eV_of_the_valence_band_top_percent": {"O 2p": 97, "the rest": 2}, "shares_within_0.3_eV_of_the_conduction_band_bottom_percent": {"Ga 4s": 22, "O 2p": 7, "Ga 4p": 4, "Si 3p": 1, "Sr 4d": 1, "the rest": 66}, "shares_of_the_highest_filled_state_percent": {"O 2p": 98, "the rest": 1}, "shares_of_the_lowest_empty_state_percent": {"Ga 4s": 21, "O 2p": 5, "Ga 4p": 2, "the rest": 71}}, "ground_state": {"method": "r²SCAN", "program": "our DFT code", "energy_above_hull_meV_per_atom": 19, "magnetic_order": "none"}, "notes_on_the_results": {"notes": ["The rest of the states lies in shells that aren't named, such as most elements' outer s, or in no orbital, as between the atoms. At the conduction-band bottom it is so large that the named shells are a poor description. Most metals' empty p shells aren't projected on, so their neighbours' counts and shares take in part of that weight.", "The remaining notes are on the crystal's structure and ground state.", "The crystal lies 19 meV per atom above another structure of this formula, one from the Materials Project in space group P2_1/c."]}, "run_times": {"this_property": ["Our DFT code, r²SCAN single point with density of states, 2 runs (52 atoms, 3×3×3 k-mesh, 252-point k-mesh for the density of states): 2.3 to 2.6 min each on 16 vCPUs (AMD EPYC).", "Of these, the runs added for the analysis of the shells (methods run: r²SCAN) used 37 vCPU-minutes.", "Of these, the runs added for the analysis of the band edges (methods run: r²SCAN) used 42 vCPU-minutes.", "A calculation may also rest on runs that weren't added for it."]}}